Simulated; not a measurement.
{"formula": "Na14Cd2O9", "space_group": "P-3", "property": "point defect", "of": {"defect": "C on O's site", "site": ["O", "6g", 0.0388, 0.6947, 0.6598]}, "method": {"name": "r²SCAN supercell at one k-point, searched from several starting structures in PBEsol, relaxed in VASP, given its energies by single points in our DFT code, corrected for its size, and set against HSE06's band edges", "program": "VASP 6.6.1 for the supercells' structures, with our DFT code for their energies, our DFT code for the band edges and the permittivity, and pydefect 0.10.1 for the correction", "known_error": "Twenty-four acceptors' levels were 0.26 eV from measured ones on average, and mostly too deep; formation energies were 0.5 eV off for Schottky and Frenkel pairs, nearly all in halides, and a like calculation of neutral oxygen vacancies was 0.8 eV off. All those tests but the oxygen vacancies' had VASP's energies for the supercells, and not our DFT code's. The cells weren't relaxed again in our DFT code, which would usually change the energies only slightly."}, "notes": ["The remaining notes are on the crystal's structure and ground state.", "The gap of an oxide of Zn, Cd, In or tetravalent Sn in r²SCAN is often half the real one."], "caution": "Some of these results are doubtful; see the notes after them.", "values": {"host_band_gap_eV": 2.89, "stable_charges": [4, 2, 1, 0], "further_charges_may_be_stable": true, "transition_levels": [{"charges": "+4/+2", "above_valence_band_eV": null, "below_conduction_band_eV": null}, {"charges": "+2/+1", "above_valence_band_eV": 2.16, "below_conduction_band_eV": 0.73}, {"charges": "+1/0", "above_valence_band_eV": 2.5, "below_conduction_band_eV": 0.38}], "formation_energy_with_fermi_level_at_valence_band_top_eV": {"+4": null, "+3": null, "+2": 1.66, "+1": 3.82, "0": 6.32, "-1": 9.37}, "formation_energy_with_fermi_level_in_mid_gap_eV": 4.54, "growth_for_these_energies": {"favours_the_defect": "most", "chemical_potentials_from_elements_at_0_K_eV": {"C": -1.48, "O": -2.85}, "in_equilibrium_with": ["solid Na₂O from the Materials Project", "solid Na₆CdO₄ from Alexandria", "solid Na₂Cd₁₁ from the Materials Project", "solid Na₂CO₃ from the Materials Project"]}, "unpaired_electrons": {"+4": null, "+2": 0, "+1": 1, "0": 2}}, "structure": {"cell": {"a": 6.728, "c": 9.374}, "sites": [["Na", "2c", 0, 0, 0.2539], ["Na", "6g", 0.0411, 0.3583, 0.0922], ["Na", "6g", 0.0609, 0.6867, 0.4094], ["Cd", "2d", "1/3", "2/3", 0.7403], ["O", "1a", 0, 0, 0], ["O", "2d", "1/3", "2/3", 0.9753], ["O", "6g", 0.0388, 0.6947, 0.6598]], "relaxed_in": "r²SCAN", "starting_structure": "a calculated one from the Materials Project"}, "ground_state": {"method": "r²SCAN", "program": "our DFT code", "energy_above_hull_meV_per_atom": 2, "magnetic_order": "none"}, "notes_on_the_results": {"notes": ["Charges from +4 to −2 were calculated, in a supercell of 75 atoms whose images lie 11.5 Å apart. There, at one mean-value k-point, away from Γ, VASP relaxed 29 defect structures with PBEsol, and then, with r²SCAN, the best at each charge that the defect held. A relaxation stops, often at its first step in the second functional, once it is predicted to gain under 4 meV more in the first or 8 meV in the second, and that gain is counted. One that runs out of steps may have up to 50 meV left. The size correction (after Kumagai and Oba) uses a static permittivity of 6.6 to 7.7 by axis. Of three sites it is on the one that is lowest at a charge of −2, by 0.03 and 0.58 eV in PBEsol. Its other charges were started only there, and on another site its levels may differ.", "Aligned by the mean electrostatic potential, HSE06's valence-band top lies 0.69 eV below r²SCAN's, and its conduction-band bottom 0.19 eV above r²SCAN's, whose gap is 2.00 eV with the supercell's settings. Unless it is said below, a deep level stays put while those edges move, so its depth changes by that edge's shift.", "The formation energies and levels are from single points in our DFT code with r²SCAN, at the same k-point, on the structures that VASP relaxed: the perfect cell's and the defect's at charges of +4, +3, +2, +1, 0, −1 and −2. The elements' energies are our DFT code's too, as the chemical potentials are. The structures, the spins, the orbitals that decide which states count and the relaxation that follows a capture are VASP's. So are r²SCAN's own gap and band edges above.", "No negative state was found to be stable in the gap (though the crossing (0/−1) lies only 0.16 eV inside the conduction band).", "At a charge of 0, with two unpaired electrons and 80% of the atoms' spin on one C, it has 1 Cd at 2.19 Å and 6 Na at 2.40 to 2.65 Å, where O had 1 Cd at 2.22 Å and 6 Na at 2.27 to 2.45 Å. At a charge of +1, with one unpaired electron, it has 2 O at 1.31 Å and 1 Na at 2.38 Å, where O had 1 Cd at 2.22 Å and 6 Na at 2.27 to 2.45 Å (of which 5 Na are now 2.80 to 4.87 Å away and 1 Cd is now 3.27 Å away), and lies 2.5 Å off the site, and one Na atom has moved 2.6 Å off its site. At a charge of +2, it has 2 O at 1.31 Å and 1 Na at 2.37 Å, where O had 1 Cd at 2.22 Å and 6 Na at 2.27 to 2.45 Å (of which 5 Na are now 2.95 to 4.69 Å away and 1 Cd is now 3.29 Å away), and lies 2.2 Å off the site, and one Na atom has moved 2.7 Å off its site. At a charge of +4, it has 2 O at 1.31 Å and 2 Na at 2.56 to 2.59 Å, where O had 1 Cd at 2.22 Å and 6 Na at 2.27 to 2.45 Å (of which 4 Na are now 3.26 to 4.38 Å away and 1 Cd is now 3.36 Å away), and lies 2.2 Å off the site, and one Cd atom has moved 2.8 Å away from the defect's site.", "These energies put the crystal 2 meV per atom above its competing phases of other formulas, which is within the functional's error, so it is taken as level with them, which narrows the chemical potentials' range or fixes them.", "Where this defect's charge is +4 or +3, an atom has left its site, or a carrier lies some way off, so the defect has no clear centre. The size correction's point charge is then put at whichever of several places, among the defect's parts, makes the correction largest. One point charge describes so extended a defect only roughly, so those energies and their levels are less sure.", "With the Fermi level at the valence-band top, the formation energy is 13.33 eV at a charge of −2. By these runs that charge is never stable, and in a larger cell the defect may not keep it.", "O₂ is taken as no richer than at 1000 K and 1 bar, and all else is at 0 K. With the Fermi level near enough to the valence-band top its energy may be below zero, and if so it would form until it had pushed the Fermi level back.", "The size correction reaches 4.0 eV, so the energy at a charge of +4 and +3 is less sure. No charge more positive than +4 was calculated, though it may reach one, so a level may be missing, and the formation energy too high. Each charge's spin was chosen at a k-point that splits degenerate levels, and in PBEsol unless another came close there, so a higher one may be the true one. At a charge of +1, +2 and +4 it has moved so far that it is really an interstitial beside a vacancy. Only the nearest neighbours are listed, so longer bonds may be left out. HSE06 often makes so wide a gap too narrow, by a few tenths of an eV or, in the widest, by over 2 eV, so levels may lie further from one edge or both than is given, and one just inside the true gap may be missed. The edges' error also passes into the formation energies of charged states, and of those with a shallow or localised carrier.", "At one or more charges, the potentials at the distant atoms, on which the correction for the supercell's size is aligned, disagree among themselves. So that correction is unusually uncertain there, and the values that it's likeliest to spoil aren't given.", "With two or more holes, this defect may have a lower structure than the search found, since the atoms around it can then bond or move in more ways than were tried. So the values that this is likeliest to change aren't given, and the others are for the structures that were found."]}, "run_times": {"this_property": ["Our DFT code, r²SCAN single point (25 atoms, 24 k-points): 13 s on 4 vCPUs (AMD EPYC).", "Our DFT code, HSE06 single point (25 atoms, 24 k-points): 55 s on 16 vCPUs (AMD EPYC).", "Our DFT code, r²SCAN single point with band energies (25 atoms, 48 k-points, bands at 4 k-points): 16 s on 4 vCPUs (AMD EPYC).", "Our DFT code, r²SCAN DFPT Γ-point phonons, permittivity and Born charges with their ground state (25 atoms, 48 k-points, further k-points of its own for the field's response): 73 s on 16 vCPUs (AMD EPYC).", "pydefect, finite-size charge corrections, 32 runs: 2 to 5 s each on 4 vCPUs, summing to 81 s.", "Our DFT code, r²SCAN single point, 8 runs (75 atoms, 1 k-point): from 25 s to 3.2 min (spin-polarised, charged cell) on 4 vCPUs (Intel Xeon), summing to 12 min.", "Its runs, timed or not, include those on the perfect crystal, and any on an element, but not those behind its hull of competing phases."]}}